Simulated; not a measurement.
{"formula": "CoFeF4", "space_group": "P2_1/c", "property": "orbital make-up of the electronic states", "method": {"name": "r²SCAN+U (U = 2.3 eV on Co and 2.5 eV on Fe), with Löwdin's projections of the states", "program": "our DFT code", "known_error": "In our tests on eleven compounds of Cr to Ni, VASP's U, which acts on other orbitals than our DFT code's, gave the d states 1 to 9 points more of the valence edge, in one made the lowest empty state another band's, and moved the d states' centre up by up to 0.4 eV and the anion's p down by up to 0.6 in the five where those were compared, while another choice of orbitals often changes a share by 10 to 60% of itself."}, "notes": ["Our DFT code projects the states on free atoms' orbitals, made orthogonal by Löwdin's method, and our own script averages over energy, so counts and shares are approximate.", "A shell's centre is the mean energy of the middle 80% of its filled states, over all its element's atoms, and its marks are the means around their 10% and 90% points. Its count includes its share of the bonds, so a formally empty shell has one too.", "What a shell has below the lowest energy that is counted, as in the 2s bands of N, O and F, is left out, so its count can be short.", "Energies are from the valence-band top, and states are counted down to −12 eV. A shell may have gaps between its marks, so its centre is a mean and needn't be a level. Weight in a distant band can pull a mark far out, and the centre too.", "The U lowers the filled states of the shell that it acts on and raises the empty ones, so these figures depend on its size.", "The shares of the highest filled and the lowest empty state are means over any states that are degenerate with them. Those within 0.3 eV can differ, since a flatter band nearby can outweigh that state.", "The rest of the states lies in shells that aren't named, such as most elements' outer s, or in no orbital, as between the atoms. Most metals' empty p shells aren't projected on, so their neighbours' counts and shares take in part of that weight.", "The remaining notes are on the crystal's structure and ground state.", "In our tests on five chlorides and bromides, the gap in r²SCAN with a U was up to 1.5 eV too narrow. We have tested no fluoride, whose gap may be several eV too narrow.", "r²SCAN+U can choose the wrong magnetic order, or give one to a crystal that really has none."], "caution": "The crystal's structure or ground state is in some doubt; see the notes after the results.", "values": {"filled_shells": {"Co 3d": {"electrons_per_atom": 7.1, "centre_eV": -3.32, "lower_mark_eV": -6.6, "upper_mark_eV": -1.3}, "Fe 3d": {"electrons_per_atom": 6.1, "centre_eV": -3.19, "lower_mark_eV": -6.6, "upper_mark_eV": -0.2}, "F 2p": {"electrons_per_atom": 5.7, "centre_eV": -5.4, "lower_mark_eV": -7.1, "upper_mark_eV": -3.2}}, "shares_within_0.3_eV_of_the_valence_band_top_percent": {"Fe 3d": 94, "F 2p": 4, "Co 3d": 1, "the rest": 1}, "shares_within_0.3_eV_of_the_conduction_band_bottom_percent": {"Co 3d": 96, "F 2p": 3, "the rest": 1}, "shares_of_the_highest_filled_state_percent": {"Fe 3d": 94, "F 2p": 5, "the rest": 1}, "shares_of_the_lowest_empty_state_percent": {"Co 3d": 96, "F 2p": 2, "Fe 3d": 1, "the rest": 1}}, "structure": {"cell": {"a": 5.72, "b": 4.688, "c": 5.713, "beta": 110.66}, "sites": [["Co", "2a", 0, 0, 0], ["Fe", "2d", 0.5, 0, 0.5], ["F", "4e", 0.1479, 0.2001, 0.3403], ["F", "4e", 0.3452, 0.6956, 0.643]], "relaxed_in": "r²SCAN+U (U = 2.3 eV on Co and 2.5 eV on Fe)", "starting_structure": "a calculated one from the Alexandria database"}, "ground_state": {"method": "r²SCAN+U", "program": "our DFT code", "energy_above_hull_meV_per_atom": 1, "magnetic_order": "antiferromagnetic"}, "notes_on_the_results": {"notes": ["The remaining notes are on the crystal's structure and ground state.", "The electrons with a U may settle in several states, and this is the lowest that a search found in this cell."]}, "run_times": {"this_property": ["Our DFT code, r²SCAN+U single point with density of states (12 atoms, 150 k-points, 1,452-point k-mesh for the density of states, spin-polarised): 57 s on 16 vCPUs (AMD EPYC)."]}}